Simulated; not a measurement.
{"material": "amorphous SiO₂/largely crystalline HfO₂ with an oxide layer of 75% Al and 25% Sr", "family": "dipole layers between amorphous silica and largely crystalline hafnia", "design": {"dopant": "Al", "codopant": "Sr", "share": 25}, "added_cations_1e14_per_cm2": {"Al": 5.44, "Sr": 1.81}, "method": "Learned potentials made this structure. NEP89 quenched the two films, and PET-MAD relaxed them, and then, with every mass set to 25 u, melted the middle of the stack at 5000 K, held it at 3200 K for 4.5 ps, cooled it to 1400 K in 9 ps and then to 100 K, and relaxed it. r²SCAN at 500 eV (PAW, Γ point, dipole correction) then relaxed it for up to 12 steps, towards 0.12 eV/Å. Atoms tagged 0 stayed where the potentials put them, and those tagged 2 moved as one body. The undoped stacks' and crystalline oxides' values were calculated beforehand in the DFT code, with the same PAW files. A threshold shift is the vacuum step of a blank, which is the same stack with a layer of HfO₂, less this stack's.", "check_against_measurements": "This method missed its check: for six elements, differences between mean shifts were 0.32 V off, where 0.25 was allowed and predicting no change gives 0.44. That supports a large change's direction, and not its size. The other quantities are unchecked. Measured with Al alone, in other stacks: +40 mV for each 10¹⁴/cm² (Suarez-Segovia et al., IEEE Electron Device Letters), and +0.12 V for 0.56 nm of its oxide (Zheng et al., IEEE Transactions on Electron Devices, 2022). Measured with Sr alone, in other stacks: the most negative of five caps of unknown dose (Kirsch et al., Applied Physics Letters, 2008), whose shifts were 0.25 to 0.6 V in size (Sivasubramani et al., VLSI Symposium 2007).", "limits": "There is no silicon channel, gate metal or fixed charge, and the layer was put at the interface by hand. The potentials have no explicit long-range electrostatics. PET-MAD's energies favour large dipoles more than r²SCAN's do, so it probably exaggerates differences between layers. The slab's free faces can set its gap. The melt's height is fixed by an assumed volume for each oxide, which the added thickness mostly repeats.", "note": "This is one small glass. Its step scatters from glass to glass by 0.6 to 1.2 V, depending on the layer, so only the mean of many is a prediction. A state's shares are as the DFT code divides it among the atoms, and another division would give other shares.", "zero_of_the_shifts": "The blank only adds HfO₂ to HfO₂, which should shift nothing, yet its vacuum step lies 0.26 ± 0.05 V from that of the stack with no layer, for an unknown cause. So the zero of these shifts is unsure by about that much, and those from the blank were mostly more negative than the measured ones. This layer's mean shift is negative from the blank and positive from the stack with no layer, so the calculation doesn't show which way it moves a threshold.", "threshold_shift_of_all_cells_V": {"mean": -0.218, "standard_error": 0.081, "cells": 128, "mean_from_the_stack_with_no_layer": 0.046}, "r2SCAN": {"vacuum_step_hafnia_less_silica_eV": -1.079, "slab_gap_eV": 4.419, "highest_filled_state_shares": {"Si": 0.0, "O": 0.95, "Hf": 0.04, "Al": 0.01, "Sr": 0.0}, "lowest_empty_state_shares": {"Si": 0.0, "O": 0.41, "Hf": 0.59, "Al": 0.0, "Sr": 0.0}, "threshold_shift_V": 0.228, "largest_force_left_eV_per_angstrom": 0.084, "dopants": {"Al": {"effective_coordination_number": 4.07, "oxygen_bond_angstrom": 1.79, "share_of_its_oxygens_on_Si": 0.19, "share_of_its_oxygens_on_Hf": 0.71}, "Sr": {"effective_coordination_number": 5.02, "oxygen_bond_angstrom": 2.509, "share_of_its_oxygens_on_Si": 0.18, "share_of_its_oxygens_on_Hf": 1.0}}, "Si_O_Si_bridges": 45, "oxygens_on_one_Si": 6, "O_O_bonds": 0}, "structure_from_the_learned_potentials": {"cell_angstrom": [10.5, 10.5, 29.0], "elements": "Si O Si O O O O O O Si O O O O Si Si O Si O Si O O O O Si O Si Si O O Si O O Si Si Si O O O Si O Si O O O Si Si Si Si O O O O O O O O O O O Si Si O O Si O O Si O O O O O O O Hf Hf O O Hf O O O Hf O O Hf O Hf O O Hf O Hf O O Hf Hf O O Hf O O Hf O O O O Hf Hf Hf O O O O O Hf O Hf O O O O O O O O Hf Hf O O O Hf Hf Hf O O O O O O Hf Hf O Al Al Sr O O O O O O Al Al O Sr O O O Al O Al", "tags": "0001010000110101000111100111100111110110010100100001100100011101111000111121211111212121212121111122121121212222111221222221121112212212122212221111111111111111111", "positions_angstrom": [[9.522, 5.212, 6.672], [1.116, 10.161, 7.883], [8.882, 2.516, 6.665], [2.087, 10.08, 12.163], [2.77, 6.05, 5.84], [6.193, 5.73, 13.74], [8.828, 3.955, 5.888], [6.67, 3.954, 9.238], [2.35, 8.626, 5.958], [1.227, 9.735, 6.293], [0.688, 8.504, 13.384], [9.584, 5.062, 12.871], [7.623, 1.512, 6.398], [4.469, 8.312, 10.282], [9.323, 7.994, 6.612], [3.369, 4.426, 9.421], [2.025, 3.406, 5.577], [4.542, 7.228, 9.123], [2.175, 1.933, 7.628], [3.129, 0.468, 11.254], [8.371, 0.877, 11.037], [0.813, 1.777, 9.861], [2.756, 1.981, 11.666], [5.944, 7.46, 8.304], [6.15, 8.318, 6.924], [4.609, 10.445, 11.652], [9.051, 5.645, 11.45], [10.281, 7.919, 9.738], [2.892, 0.284, 9.664], [8.635, 5.38, 8.04], [1.447, 2.0, 6.171], [6.8, 9.423, 10.496], [6.218, 2.238, 11.186], [6.938, 6.974, 13.093], [9.724, 3.437, 13.211], [1.47, 2.768, 11.018], [1.71, 0.561, 5.45], [4.274, 3.121, 9.682], [5.703, 8.12, 12.574], [3.375, 7.465, 6.408], [9.518, 6.581, 5.83], [7.397, 1.618, 12.136], [7.717, 8.217, 6.504], [4.233, 5.765, 9.77], [3.365, 7.484, 8.033], [2.111, 4.739, 6.553], [1.632, 8.432, 12.079], [8.258, 4.146, 9.015], [6.875, 0.624, 7.564], [3.033, 4.495, 7.849], [9.944, 7.774, 8.118], [7.653, 7.622, 14.396], [0.397, 2.968, 12.174], [5.924, 9.937, 7.016], [8.842, 2.826, 8.263], [9.352, 9.116, 10.262], [4.935, 7.755, 5.953], [0.576, 4.932, 7.052], [10.242, 9.147, 5.924], [1.208, 8.269, 10.488], [8.17, 10.145, 10.023], [5.808, 2.676, 9.691], [5.98, 1.523, 8.557], [9.99, 6.525, 10.494], [5.443, 9.13, 11.241], [8.794, 4.341, 10.516], [7.786, 6.635, 11.765], [1.67, 0.915, 8.78], [10.326, 1.927, 6.293], [8.086, 10.448, 8.41], [2.031, 4.147, 10.329], [2.91, 7.498, 12.395], [5.437, 7.249, 17.441], [8.569, 6.333, 19.815], [1.391, 4.696, 23.546], [1.582, 10.083, 18.085], [8.396, 6.141, 22.016], [8.329, 1.365, 19.893], [6.532, 2.516, 17.894], [8.667, 5.194, 17.799], [8.056, 8.752, 19.333], [1.43, 1.038, 19.74], [6.639, 2.306, 21.54], [9.971, 7.888, 19.321], [1.384, 2.253, 23.483], [2.518, 1.549, 14.996], [3.14, 3.549, 23.122], [6.697, 5.116, 18.709], [6.641, 3.556, 23.126], [1.279, 3.585, 19.094], [4.894, 9.947, 23.542], [3.33, 2.24, 19.296], [10.138, 7.548, 21.525], [2.996, 7.516, 19.487], [3.476, 8.985, 18.25], [3.54, 3.387, 17.484], [6.451, 6.313, 15.742], [4.195, 8.826, 16.289], [6.644, 10.276, 21.729], [8.397, 9.953, 23.54], [6.824, 3.175, 19.661], [3.144, 5.02, 21.73], [1.302, 6.337, 19.968], [6.792, 7.2, 19.181], [10.14, 10.275, 21.718], [4.76, 3.774, 19.698], [3.139, 2.298, 21.534], [5.461, 4.642, 16.295], [4.894, 0.89, 22.02], [10.144, 8.802, 23.108], [1.392, 0.887, 22.007], [10.132, 2.302, 21.528], [10.153, 1.631, 17.428], [2.043, 9.342, 16.183], [10.275, 9.132, 17.768], [8.392, 2.26, 23.492], [4.894, 6.138, 22.019], [5.809, 9.962, 16.075], [3.145, 8.801, 23.112], [6.654, 7.554, 21.534], [3.147, 7.547, 21.53], [3.146, 10.272, 21.722], [4.888, 4.699, 23.55], [3.098, 0.994, 17.624], [4.847, 6.601, 19.872], [1.393, 7.505, 23.478], [1.363, 8.799, 19.654], [10.183, 2.234, 19.308], [4.636, 5.014, 18.084], [8.403, 7.51, 23.49], [6.643, 5.026, 21.736], [10.478, 6.085, 17.796], [8.392, 0.894, 22.014], [1.393, 6.133, 22.012], [1.751, 10.374, 14.431], [4.887, 2.256, 23.496], [4.893, 1.124, 19.888], [4.899, 7.506, 23.488], [8.393, 4.704, 23.547], [10.142, 5.02, 21.726], [7.883, 4.489, 16.122], [6.649, 8.803, 23.118], [10.139, 3.55, 23.118], [1.395, 9.947, 23.533], [6.358, 0.772, 14.976], [9.604, 1.647, 15.71], [9.796, 8.295, 15.454], [10.064, 3.041, 14.715], [4.601, 7.219, 15.099], [6.765, 0.662, 13.275], [8.823, 3.756, 19.202], [7.771, 1.618, 15.742], [10.338, 0.199, 15.002], [4.111, 7.903, 13.554], [3.604, 2.08, 16.249], [5.263, 2.091, 15.517], [6.97, 0.157, 18.271], [8.291, 2.765, 12.823], [3.678, 9.42, 14.32], [2.847, 6.012, 18.052], [1.326, 5.236, 18.595], [7.913, 6.981, 17.213], [6.627, 3.131, 16.227]]}, "structure_after_r2SCAN": {"cell_angstrom": [10.5, 10.5, 29.0], "elements": "Si O Si O O O O O O Si O O O O Si Si O Si O Si O O O O Si O Si Si O O Si O O Si Si Si O O O Si O Si O O O Si Si Si Si O O O O O O O O O O O Si Si O O Si O O Si O O O O O O O Hf Hf O O Hf O O O Hf O O Hf O Hf O O Hf O Hf O O Hf Hf O O Hf O O Hf O O O O Hf Hf Hf O O O O O Hf O Hf O O O O O O O O Hf Hf O O O Hf Hf Hf O O O O O O Hf Hf O Al Al Sr O O O O O O Al Al O Sr O O O Al O Al", "tags": "0001010000110101000111100111100111110110010100100001100100011101111000111121211111212121212121111122121121212222111221222221121112212212122212221111111111111111111", "positions_angstrom": [[9.522, 5.212, 6.672], [1.116, 10.161, 7.883], [8.882, 2.516, 6.665], [2.059, 10.07, 12.009], [2.77, 6.05, 5.84], [6.032, 5.736, 13.493], [8.828, 3.955, 5.888], [6.67, 3.954, 9.238], [2.35, 8.626, 5.958], [1.227, 9.735, 6.293], [0.621, 8.484, 13.164], [9.536, 5.096, 12.856], [7.623, 1.512, 6.398], [4.448, 8.39, 10.202], [9.323, 7.994, 6.612], [3.366, 4.434, 9.421], [2.025, 3.406, 5.577], [4.542, 7.228, 9.123], [2.175, 1.933, 7.628], [3.133, 0.508, 11.202], [8.409, 0.909, 10.988], [0.806, 1.767, 9.863], [2.73, 1.996, 11.659], [5.944, 7.46, 8.304], [6.15, 8.318, 6.924], [4.606, 10.502, 11.614], [9.047, 5.653, 11.407], [10.271, 7.92, 9.711], [2.939, 0.334, 9.612], [8.635, 5.38, 8.04], [1.447, 2.0, 6.171], [6.796, 9.471, 10.461], [6.217, 2.235, 11.165], [6.843, 6.952, 12.886], [9.692, 3.47, 13.191], [1.449, 2.786, 11.008], [1.71, 0.561, 5.45], [4.271, 3.13, 9.674], [5.645, 8.135, 12.445], [3.375, 7.465, 6.408], [9.518, 6.581, 5.83], [7.415, 1.62, 12.084], [7.717, 8.217, 6.504], [4.234, 5.775, 9.783], [3.365, 7.484, 8.033], [2.111, 4.739, 6.553], [1.611, 8.422, 11.905], [8.258, 4.146, 9.015], [6.875, 0.624, 7.564], [3.033, 4.495, 7.849], [9.944, 7.774, 8.118], [7.569, 7.572, 14.185], [0.374, 3.009, 12.159], [5.924, 9.937, 7.016], [8.842, 2.826, 8.263], [9.337, 9.096, 10.275], [4.935, 7.755, 5.953], [0.576, 4.932, 7.052], [10.242, 9.147, 5.924], [1.235, 8.303, 10.309], [8.187, 10.154, 10.013], [5.801, 2.68, 9.68], [5.98, 1.523, 8.557], [10.039, 6.544, 10.52], [5.424, 9.195, 11.169], [8.846, 4.335, 10.49], [7.729, 6.605, 11.589], [1.67, 0.915, 8.78], [10.326, 1.927, 6.293], [8.086, 10.448, 8.41], [2.02, 4.156, 10.315], [2.857, 7.454, 12.21], [5.267, 7.288, 17.188], [8.416, 6.382, 19.5], [1.203, 4.791, 23.235], [1.304, 10.223, 17.758], [8.208, 6.236, 21.705], [8.158, 1.439, 19.59], [6.313, 2.568, 17.645], [8.521, 5.275, 17.49], [7.866, 8.803, 19.049], [1.276, 1.141, 19.488], [6.451, 2.4, 21.229], [9.796, 7.957, 19.012], [1.196, 2.348, 23.172], [2.413, 1.56, 14.718], [2.952, 3.644, 22.811], [6.531, 5.18, 18.422], [6.453, 3.65, 22.815], [1.071, 3.68, 18.763], [4.706, 10.042, 23.231], [3.147, 2.306, 18.997], [9.95, 7.643, 21.214], [2.808, 7.629, 19.181], [3.369, 9.096, 18.018], [3.365, 3.451, 17.184], [6.291, 6.337, 15.5], [4.059, 8.849, 16.09], [6.456, 10.37, 21.418], [8.209, 10.048, 23.229], [6.66, 3.286, 19.364], [2.956, 5.114, 21.419], [1.096, 6.433, 19.643], [6.615, 7.254, 18.896], [9.953, 10.37, 21.408], [4.578, 3.841, 19.412], [2.951, 2.393, 21.224], [5.312, 4.668, 16.043], [4.706, 0.985, 21.709], [9.956, 8.897, 22.797], [1.204, 0.982, 21.697], [9.945, 2.397, 21.218], [10.236, 1.412, 17.238], [1.9, 9.362, 15.955], [10.079, 9.126, 17.428], [8.204, 2.355, 23.181], [4.706, 6.233, 21.708], [5.686, 9.979, 15.906], [2.958, 8.896, 22.802], [6.466, 7.648, 21.223], [2.96, 7.642, 21.219], [2.958, 10.366, 21.411], [4.7, 4.794, 23.239], [2.923, 1.064, 17.338], [4.652, 6.667, 19.575], [1.206, 7.6, 23.167], [1.16, 8.914, 19.321], [10.028, 2.297, 19.046], [4.449, 5.078, 17.806], [8.216, 7.604, 23.18], [6.455, 5.121, 21.426], [10.323, 6.154, 17.438], [8.204, 0.989, 21.703], [1.205, 6.228, 21.701], [1.64, 10.378, 14.205], [4.699, 2.351, 23.185], [4.683, 1.165, 19.595], [4.711, 7.601, 23.178], [8.205, 4.799, 23.236], [9.955, 5.115, 21.415], [7.729, 4.523, 15.842], [6.461, 8.898, 22.807], [9.952, 3.644, 22.807], [1.207, 10.042, 23.222], [6.298, 0.775, 14.849], [9.524, 1.59, 15.561], [9.696, 8.243, 15.19], [10.017, 3.066, 14.699], [4.45, 7.204, 14.912], [6.802, 0.613, 13.182], [8.672, 3.785, 18.815], [7.697, 1.638, 15.618], [10.22, 0.199, 14.728], [4.028, 7.877, 13.375], [3.476, 2.127, 15.969], [5.164, 2.107, 15.263], [6.573, 0.196, 18.203], [8.272, 2.789, 12.782], [3.574, 9.401, 14.118], [2.675, 6.107, 17.748], [1.156, 5.332, 18.266], [7.733, 7.034, 16.936], [6.484, 3.18, 15.986]]}, "run_times": ["melt and quench of 2 cells with the learned potential PET-MAD, 64 runs (163 atoms): 3,071 to 5,896 s each on 4 vCPUs (AMD EPYC, Intel Xeon).", "r²SCAN relaxation, 128 runs (163 atoms): 116 to 960 s each on 16 vCPUs (AMD EPYC, Intel Xeon).", "HSE06 single point, 4 runs (163 atoms): 497 to 855 s each on 16 vCPUs (AMD EPYC, Intel Xeon)."]}